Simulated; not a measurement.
{"formula": "Co2FeSe4", "space_group": "C2/m", "property": "band gap", "method": {"name": "HSE06, without phonons or spin–orbit coupling", "program": "dft", "known_error": "In our tests on 44 magnetic insulators of 3d metals, HSE06 missed the measured gap, mostly an edge of absorption, by 0.7 eV on average, and was usually too wide."}, "notes": ["Whether the gap is direct is judged in the zone of the magnetic cell, which is twice as large as the crystal's primitive cell and folds its bands.", "If this gap lies between the filled and the empty d levels of Co, HSE06 may overstate it, since in pyrite it sets such levels over 1 eV farther apart than GW does (Zhang and Jiang, 2021, Front. Chem. 9, 747972).", "HSE06 can open a false gap in a magnetic chalcogenide, pnictide or intermetallic compound of V, Cr, Fe, Co or Ni that is really a metal, or make a real gap far too wide: in one of our tests three times the measured one.", "The remaining notes are on the crystal's structure and ground state.", "A non-collinear magnetic order, of which none was calculated, may be lower.", "Without a U, r²SCAN can turn an insulating sulfide or selenide with moments into a metal, as r²SCAN did GaV₄S₈ in our tests, though most such metals had no gap in HSE06 either.", "r²SCAN can give a metal moments that are too large, or that the real one lacks, and can choose the wrong order."], "structure": {"cell": {"a": 12.783, "b": 3.553, "c": 6.175, "beta": 119.62}, "sites": [["Co", "4i", 0.2551, 0, 0.2657], ["Fe", "2a", 0, 0, 0], ["Se", "4i", 0.1377, 0, 0.4657], ["Se", "4i", 0.363, 0, 0.0329]], "relaxed_in": "r²SCAN", "starting_structure": "a calculated one from the Materials Project"}, "values": {"band_gap_eV": 0.2, "gap_type": "indirect", "least_direct_gap_eV": 0.74}, "ground_state": {"method": "r²SCAN", "program": "dft", "energy_above_hull_meV_per_atom": 64, "band_gap_eV": 0.0, "magnetic_order": "antiferromagnetic"}, "run_times": {"this_property": ["HSE06 single point with band energies, 3 runs (14 atoms, 72 k-points, spin-polarised): from 1.7 min (bands at 14 k-points) to 2.5 min (bands at 11 k-points) on 16 vCPUs (AMD EPYC), summing to 6.2 min.", "PBEsol+U single point, 6 runs (14 atoms, 12 k-points, spin-polarised): 7 to 13 s each on 4 vCPUs (Intel Xeon), summing to 57 s.", "PBEsol+U search for the lowest filling of the orbitals (14 atoms, 12 k-points, spin-polarised, light settings): 4.8 min on 4 vCPUs (Intel Xeon 6975P-C).", "HSE06 single point with band energies (14 atoms, 72 k-points, bands at 11 k-points, spin-polarised): 24 min on 16 vCPUs (AMD EPYC).", "Together these used 8.3 vCPU-hours."]}}